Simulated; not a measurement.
{"formula": "CaCdSn2Se4", "space_group": "P2/m", "property": "point defect", "of": {"defect": "N on Se's site", "site": ["Se", "2m", 0.2599, 0, 0.764]}, "method": {"name": "HSE06 supercell at one k-point, with the atoms held where r²SCAN+rVV10 left them after a search in PBEsol, and corrected for its size", "program": "VASP 6.6.1, with our DFT code for the band gap and the permittivities, and pydefect 0.10.1 for the correction", "known_error": "Only two deep acceptors' levels were checked, which were 0.06 and 0.13 eV deeper than measured; those tests had no host whose gap r²SCAN closes."}, "notes": ["A shallow level's depth isn't the hybrid's own, since the model takes its mass and permittivity from the study in r²SCAN.", "The values leave out spin–orbit coupling."], "caution": "Some of these results are doubtful; see the notes after them.", "structure": {"cell": {"a": 7.232, "b": 4.174, "c": 7.271, "beta": 109.65}, "sites": [["Ca", "1a", 0, 0, 0], ["Cd", "1e", 0.5, 0.5, 0], ["Sn", "1f", 0, 0.5, 0.5], ["Sn", "1g", 0.5, 0, 0.5], ["Se", "2m", 0.2599, 0, 0.764], ["Se", "2n", 0.2494, 0.5, 0.2411]], "relaxed_in": "r²SCAN+rVV10", "starting_structure": "a calculated one from the Alexandria database"}, "values": {"host_band_gap_eV": 0.27, "stable_charges": [0, -1], "transition_levels": [{"charges": "0/-1", "above_valence_band_eV": 0.0, "below_conduction_band_eV": 0.27, "kind": "shallow acceptor"}]}, "ground_state": {"method": "r²SCAN+rVV10", "program": "our DFT code", "energy_above_hull_meV_per_atom": 81, "magnetic_order": "none"}, "notes_on_the_results": {"notes": ["Charges from +1 to −1 were calculated, in a supercell of 48 atoms whose images lie 11.0 Å apart. There, at one mean-value k-point, away from Γ, VASP relaxed ten defect structures with PBEsol, and then, with r²SCAN+rVV10, the best at each charge that the defect held. A relaxation stops, often at its first step in the second functional, once it is predicted to gain under 4 meV more in the first or 8 meV in the second, and that gain is counted. One that runs out of steps may have up to 50 meV left. The size correction (after Kumagai and Oba) uses a static permittivity of 91 to 124 by axis, from our DFT code's perturbation theory with r²SCAN. That functional gives this crystal next to no gap, so the permittivity is a rough one, from a coarse k-mesh that avoids the points of high symmetry, and with the response to a field in HSE06. Of two sites it is on the one that is lowest at a charge of −1, by 0.35 eV in PBEsol. Its other charges were started only there, and on another site its levels may differ.", "VASP then ran HSE06 on three of the defect's structures and on the perfect cell, with the atoms held. Those are the states that were stable in r²SCAN or might become so, and the hybrid hasn't tested any other charge. The valence-band top is the perfect cell's highest level, moved by r²SCAN's step from its k-point to the true top, and the gap of 0.3 eV is HSE06's by our DFT code.", "As the Fermi level rises through the gap, the defect's charge goes from 0 to −1. (0/−1) is shallow: no deeper state of its hole was found, and a hydrogen-like model with a calculated band mass of 0.33 free-electron masses binds it by under 0.01 eV. No positive state was found to be stable in the gap (though the crossing (+1/−1) lies only 0.01 eV inside the valence band).", "Counting from the valence-band top, the study from r²SCAN+rVV10's energies, in the same gap, has (0/−1) shallow, under 0.01 eV from the valence-band top by a hydrogen-like model.", "At a charge of −1, it has 3 Sn at 2.22 to 2.31 Å and 1 Cd at 2.24 Å, where Se had 2 Cd at 2.88 Å, 1 Ca at 2.94 Å and 3 Sn at 2.99 to 3.02 Å (of which 1 Ca is now 3.52 Å away and 1 Cd is now 3.74 Å away), and lies 0.6 Å off the site, and one Cd atom has moved 1.1 Å towards the defect's site.", "With so narrow a gap in r²SCAN the bands are far from parabolic, so the band mass is rough, and so is a shallow level's depth. Only the nearest neighbours are listed, so longer bonds may be left out.", "In r²SCAN+rVV10 the crystal's bands meet or nearly do, so its step to the valence-band top is rough.", "The remaining notes are on the crystal's structure and ground state.", "The ground state's bands, in r²SCAN+rVV10, touch or overlap only slightly, and that functional can close a real gap."]}, "run_times": {"this_property": ["Our DFT code, r²SCAN single point, 2 runs (8 atoms): 12 s (48 k-points) and 30 s (200 k-points) on 4 vCPUs (Intel Xeon).", "Our DFT code, r²SCAN single point with band energies, 2 runs (8 atoms, 120 k-points): 12 s (bands at 193 k-points) and 49 s (bands at 951 k-points) on 16 vCPUs.", "Our DFT code, r²SCAN single point with band energies, 2 runs (8 atoms): 22 s (120 k-points, bands at 10 k-points) and 24 s (96 k-points, bands at 4 k-points) on 4 vCPUs (Intel Xeon).", "Our DFT code, HSE06 single point with band energies, 2 runs (8 atoms, 80 k-points): 1.9 min (bands at 2 k-points) and 3.8 min (bands at 5 k-points) on 16 vCPUs.", "Our DFT code, r²SCAN DFPT permittivity and Born charges with their ground state (8 atoms, 48 k-points): 2.9 min on 16 vCPUs (Intel Xeon).", "Our DFT code, HSE06 DFPT permittivity and Born charges with their ground state (8 atoms, 48 k-points): 14 min on 32 vCPUs (Intel Xeon).", "Our DFT code, r²SCAN DFPT Γ-point phonons with their ground state (8 atoms, 48 k-points): 8.3 min on 16 vCPUs (Intel Xeon).", "pydefect, finite-size charge corrections, 11 runs: 2 to 3 s each on 4 vCPUs (AMD EPYC), summing to 30 s.", "Its runs, timed or not, include those on the perfect crystal, and the semilocal search for the defect's structures."]}}